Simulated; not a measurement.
{"formula": "NiZn2In", "space_group": "Cmcm", "property": "orbital make-up of the electronic states", "method": {"name": "r²SCAN, with Löwdin's projections of the states", "program": "our DFT code", "known_error": "In our tests on 61 crystals, our DFT code and VASP agreed within 0.05 eV on a centre and 1 point on a share nine times in ten, but another choice of orbitals often changes a share by 10 to 60% of itself, and typically moves a centre by 0.1 eV, or by 0.3 for an early metal's d and 0.7 for a metal's p."}, "notes": ["Our DFT code projects the states on free atoms' orbitals, made orthogonal by Löwdin's method, and our own script averages over energy, so counts and shares are approximate.", "A shell's centre is the mean energy of the middle 80% of its filled states, over all its element's atoms, and its marks are the means around their 10% and 90% points. Its count includes its share of the bonds, so a formally empty shell has one too.", "In our tests against measurement (in arXiv:1505.05245 and arXiv:2007.11150), r²SCAN put the d states of Zn and Cd 1.6 to 3.2 eV too high.", "Energies are from the Fermi level, and states are counted down to −12 eV, or −17 for Zn 3d, In 5s and In 5p. A shell may have gaps between its marks, so its centre is a mean and needn't be a level. Weight in a distant band can pull a mark far out, and the centre too.", "Densities of states are of both spins, and are converged to about 5%, except beside narrow peaks and in dips. Those at the Fermi level are averaged over about 0.1 eV, so beside a steep edge they take in its tail.", "The rest of the states lies in shells that aren't named, such as most elements' outer s, or in no orbital, as between the atoms. Most metals' empty p shells aren't projected on, so their neighbours' counts and shares take in part of that weight.", "These states are calculated without spin–orbit coupling, which would split In 5p."], "structure": {"cell": {"a": 3.82, "b": 8.727, "c": 7.53}, "sites": [["Ni", "4c", 0, 0.2516, 0.25], ["Zn", "8f", 0, 0.3424, 0.5625], ["In", "4c", 0, 0.9559, 0.25]], "relaxed_in": "r²SCAN", "starting_structure": "a calculated one from the Alexandria database"}, "values": {"filled_shells": {"Ni 3d": {"electrons_per_atom": 9.0, "centre_eV": -1.87, "lower_mark_eV": -3.1, "upper_mark_eV": -1.0}, "Zn 3d": {"electrons_per_atom": 10.0, "centre_eV": -7.48, "lower_mark_eV": -7.8, "upper_mark_eV": -7.1}, "In 5s": {"electrons_per_atom": 1.5, "centre_eV": -5.81, "lower_mark_eV": -9.0, "upper_mark_eV": -1.9}, "In 5p": {"electrons_per_atom": 2.8, "centre_eV": -3.65, "lower_mark_eV": -7.8, "upper_mark_eV": -0.6}}, "states_at_the_fermi_level_per_eV_per_atom": 0.29, "mean_states_per_eV_per_atom_in_ranges_from_the_fermi_level": {"−1.5 to 0 eV": 0.59, "−0.3 to 0 eV": 0.34, "0 to 0.3 eV": 0.25, "0 to 1.5 eV": 0.3}, "shares_at_the_fermi_level_percent": {"In 5p": 32, "Ni 3d": 28, "In 5s": 4, "Zn 3d": 1, "the rest": 35}, "states_at_the_fermi_level_per_eV_per_atom_of_its_element": {"Ni 3d": 0.32, "Zn 3d": 0.007, "In 5s": 0.048, "In 5p": 0.37}}, "ground_state": {"method": "r²SCAN", "program": "our DFT code", "energy_above_hull_meV_per_atom": 92, "magnetic_order": "none"}, "notes_on_the_results": {"notes": ["Within 1.5 eV of the Fermi level the density of states, per eV and atom and averaged over about 0.1 eV, is highest (1.65) at the lower end of that range. Within 1.5 eV of the Fermi level it is lowest (0.20) at +0.50 eV."]}, "run_times": {"this_property": ["Our DFT code, r²SCAN single point with density of states (8 atoms, 500 k-points, 3,249-point k-mesh for the density of states): 24 s on 16 vCPUs (AMD EPYC)."]}}